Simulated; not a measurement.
{"formula": "BaSi2B2O8", "space_group": "Pnma", "property": "electronic permittivity and Born charges", "method": {"name": "HSE06 perturbation theory, with the ions held, on the structure from r²SCAN", "program": "dft", "known_error": "In our tests of HSE06 on 19 crystals without moments, the electronic permittivity was typically 2% from the measured one, and at worst 35% too low."}, "notes": ["The indices and the reflectance, at normal incidence, hold well below the gap and above the vibrations, and the polarisability is by Clausius and Mossotti's relation. A single permittivity is a mean over directions, and the single index and the reflectance follow from the mean electronic permittivity. The principal indices are listed lowest first, and the birefringence is their spread.", "Tensors have x along a and y in the plane of a and b, and a Born tensor is that of the atom at its site's listed position, with a row for each direction of the field. An element's sites are numbered in the structure's order.", "The structure's stability wasn't tested in HSE06.", "The remaining notes are on the crystal's structure and ground state.", "The gap in r²SCAN is typically 20 to 30% too narrow, by our tests."], "values": {"electronic_permittivity": 2.67, "refractive_index": 1.64, "principal_refractive_indices": [1.627, 1.639, 1.64], "birefringence": 0.013, "reflectance_below_the_gap": 0.058, "electronic_polarisability_Å3_per_formula_unit": 13.0, "electronic_permittivity_tensor": [[2.65, 0, 0], [0, 2.69, 0], [0, 0, 2.69]], "born_charges_e": [{"site": "Ba", "mean": 2.7, "tensor": [[2.54, 0, -0.19], [0, 2.81, 0], [-0.15, 0, 2.74]]}, {"site": "Si", "mean": 3.28, "tensor": [[3.2, 0.32, 0.11], [-0.07, 3.33, -0.1], [-0.14, -0.05, 3.32]]}, {"site": "B", "mean": 2.6, "tensor": [[2.63, -0.01, -0.06], [0.17, 2.56, -0.08], [-0.05, 0, 2.62]]}, {"site": "O1", "mean": -1.86, "tensor": [[-1.67, 0, -0.02], [0, -2.66, 0], [0, 0, -1.25]]}, {"site": "O2", "mean": -1.74, "tensor": [[-1.25, 0, 0.01], [0, -2.82, 0], [-0.05, 0, -1.16]]}, {"site": "O3", "mean": -1.82, "tensor": [[-2.37, -0.66, -0.45], [-0.59, -1.52, 0.04], [-0.4, -0.01, -1.57]]}, {"site": "O4", "mean": -1.82, "tensor": [[-1.7, 0.43, -0.5], [0.4, -1.68, 0.26], [-0.47, 0.21, -2.09]]}, {"site": "O5", "mean": -1.79, "tensor": [[-1.56, 0.18, 0.41], [0.16, -1.35, 0.19], [0.49, 0.18, -2.46]]}]}, "measured": ["Measured: refractive index 1.649 (at 589 nm, least principal value).", "Measured: refractive index 1.656 (at 589 nm, greatest principal value)."], "structure": {"cell": {"a": 8.162, "b": 8.205, "c": 9.065}, "sites": [["Ba", "4c", 0.1118, 0.25, 0.0825], ["Si", "8d", 0.0739, 0.0668, 0.6891], ["B", "8d", 0.2278, 0.0868, 0.4106], ["O", "4c", 0.2887, 0.25, 0.3782], ["O", "4c", 0.4973, 0.25, 0.8113], ["O", "8d", 0.0692, 0.0649, 0.3387], ["O", "8d", 0.1475, 0.0305, 0.8524], ["O", "8d", 0.2199, 0.0487, 0.5692]], "relaxed_in": "r²SCAN", "starting_structure": "a measured one from the Crystallography Open Database"}, "ground_state": {"method": "r²SCAN", "program": "dft", "energy_above_hull_meV_per_atom": 0, "magnetic_order": "none"}, "run_times": {"this_property": ["HSE06 single point (52 atoms, 4 k-points): 20 s on 16 vCPUs (AMD EPYC).", "HSE06 DFPT permittivity and Born charges with their ground state (52 atoms, 4 k-points): 13 min on 16 vCPUs (AMD EPYC).", "Together these used 3.4 vCPU-hours."]}}